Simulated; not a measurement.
{"formula": "CuZnF5", "space_group": "C2/c", "property": "magnetic ground state among collinear orders", "method": {"name": "r²SCAN", "program": "dft", "known_error": "On insulators without a U in our tests, it told rightly whether a magnet has a net moment or is an antiferromagnet in 124 of 135, missed measured ordered moments by 0.4 μB on average, and gave an order to 9 of 22 that really have none. Its competing phases and elements may have used any of our builds. Put on one zero, their energies agreed within 0.13 meV per atom in nine of ten, but about one magnetic run in fifty ended in another state."}, "notes": ["The moments are spins alone, and a site's is that within a sphere whose radius is about 0.4 of its atom's shortest bond.", "A label such as F2 counts that element's sites, in the structure's order."], "caution": "Some of these results are doubtful; see the notes after them.", "values": {"magnetic_order": "antiferromagnetic", "kind_of_order_is_decided_in_this_method": true, "net_moment_μB_per_formula_unit": 0.0, "site_moments_μB": {"Cu": [1.17, -1.17], "F2": [0.1, -0.1], "F3": [0.11, -0.11]}, "list_of_orders": [{"order": "the ground state's order (spins opposed in all of the Cu–Cu pairs at 3.60 Å, all at 6.09 Å, none at 7.21 Å and half at 7.23 Å)", "energy_meV_per_magnetic_atom": -72}, {"order": "spins opposed in all of the Cu–Cu pairs at 3.60 Å, none at 6.09 Å, none at 7.21 Å and none at 7.23 Å", "energy_meV_per_magnetic_atom": -71}, {"order": "spins opposed in all of the Cu–Cu pairs at 3.60 Å, none at 6.09 Å, none at 7.21 Å and all at 7.23 Å", "energy_meV_per_magnetic_atom": -68}, {"order": "spins opposed in half of the Cu–Cu pairs at 3.60 Å, none at 6.09 Å, all at 7.21 Å and half at 7.23 Å", "energy_meV_per_magnetic_atom": -45}, {"order": "parallel spins", "energy_meV_per_magnetic_atom": 0}]}, "structure": {"cell": {"a": 8.291, "b": 6.092, "c": 8.312, "beta": 128.44}, "sites": [["Cu", "4c", 0.25, 0.25, 0], ["Zn", "4e", 0, 0.2206, 0.25], ["F", "4e", 0, 0.8438, 0.25], ["F", "8f", 0.1381, 0.2036, 0.1349], ["F", "8f", 0.3086, 0.0519, 0.5327]], "relaxed_in": "r²SCAN", "starting_structure": "a calculated one from the Alexandria database"}, "ground_state": {"method": "r²SCAN", "program": "dft", "energy_above_hull_meV_per_atom": 41}, "notes_on_the_results": {"notes": ["By their coarse meshes of k-points, the list's energies can be several meV off.", "The crystal's relaxation moved far from the starting structure.", "Spins are opposed in all of the Cu–Cu pairs at 3.61 Å and in half at 5.15 Å. The spins form alternating (111) layers, 3.1 Å apart. The pairs that F bridges at over 140° are Cu–F–Cu at 3.61 Å (145°), all opposed.", "This is the lowest state found from 16 collinear starts. The list's distances and energies, per Cu, are from rougher runs with fewer k-points, on the structure relaxed from parallel spins. With the two compared states relaxed and with the full k-points, this state lies 80 meV per Cu below parallel spins. The list leaves out further states, from −39 up.", "In its magnetic order, a distortion strains the crystal by up to 1.2% and shifts atoms by up to 0.09 Å, which is averaged out in the structure that is given.", "Without a U, the gap in r²SCAN of a compound with moments on an open d shell can be several times too narrow."]}}